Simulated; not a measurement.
{"formula": "AgGaSn", "space_group": "Imm2", "property": "band gap", "method": {"name": "HSE06, without phonons or spin–orbit coupling", "program": "dft", "known_error": "In our tests HSE06 closed several narrow gaps, of up to 0.3 eV, and an optical one of 0.75 eV. A zero can also be false where the real crystal has a lower symmetry."}, "notes": ["The remaining notes are on the crystal's structure and ground state.", "r²SCAN puts grey tin, the reference for Sn, about 0.1 eV per atom too far below white tin, the metal (against the real difference in Mehl et al., arXiv:2010.07168). So a metal's formation energy can be about 0.1 eV too high for each Sn atom, as our fit to measured intermetallics also finds, with a wide scatter. That changes its energy above the hull only where elemental Sn is a competing phase."], "structure": {"cell": {"a": 4.449, "b": 12.093, "c": 4.85}, "sites": [["Ag", "2a", 0, 0, 0], ["Ag", "2b", 0, 0.5, 0.1516], ["Ga", "4d", 0, 0.127, 0.5121], ["Sn", "4d", 0, 0.3483, 0.6445]], "relaxed_in": "r²SCAN", "starting_structure": "a calculated one from the Alexandria database"}, "values": {"band_gap_eV": 0.0, "band_gap_with_spin_orbit_eV": null}, "ground_state": {"method": "r²SCAN", "program": "dft", "energy_above_hull_meV_per_atom": 98, "band_gap_eV": 0.0, "band_gap_with_spin_orbit_eV": 0.0, "magnetic_order": "none"}, "notes_on_the_results": {"notes": ["HSE06 with spin–orbit coupling wasn't run, since so plain a metal would have no gap with it either."]}, "run_times": {"this_property": ["HSE06 single point with band energies (6 atoms, 128 k-points, bands at 8 k-points): 24 s on 16 vCPUs (Intel Xeon)."]}}